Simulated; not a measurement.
{"formula": "Rh2TaSi", "space_group": "Cmcm", "property": "Bader charges", "method": {"name": "r²SCAN, with Bader's analysis of the density", "program": "our DFT code", "known_error": "In our tests on over 100 crystals, our DFT code's and VASP's mean charges of an element differed by 0.01 e in the median, and by about 0.3 e at most, in perchlorates, where our DFT code's match a calculation with all the electrons."}, "notes": ["A Bader charge is not an oxidation state: in a salt it's usually smaller, and in an alloy it also counts how the atoms share the space.", "Our own script averages the atoms' charges, and gives any maximum of the density on a bond between two like atoms of a non-metal or metalloid to those atoms.", "Electrons between the atoms, as in an electride, count as an atom's unless the density has a maximum there.", "The values leave out spin–orbit coupling."], "structure": {"cell": {"a": 3.589, "b": 9.439, "c": 6.802}, "sites": [["Rh", "8f", 0, 0.1371, 0.047], ["Ta", "4c", 0, 0.4453, 0.25], ["Si", "4c", 0, 0.7283, 0.25]], "relaxed_in": "r²SCAN", "starting_structure": "a calculated one from the Alexandria database"}, "values": {"mean_charges_e": {"Rh": -0.98, "Ta": 1.52, "Si": 0.45}, "mean_basin_volumes_Å3": {"Rh": 16.8, "Ta": 13.5, "Si": 10.5}}, "ground_state": {"method": "r²SCAN", "program": "our DFT code", "energy_above_hull_meV_per_atom": 44, "magnetic_order": "none"}, "run_times": {"this_property": ["Our DFT code, r²SCAN single point with Bader charges (8 atoms, 800 k-points): 59 s on 4 vCPUs (Intel Xeon)."]}}